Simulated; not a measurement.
{"formula": "Lu6RuO12", "space_group": "R-3", "property": "magnetic moments under pressure", "method": {"name": "r²SCAN, from cells of slightly less and more volume with the shape and atoms relaxed, at 0 K", "program": "dft", "known_error": "In our tests of r²SCAN on three strongly magnetic metals, the net moment's fall with pressure was within 12% of the measured one in two of them, but three times too small in YFe₂, and in 29 crystals whose d ln m/d ln V was 1 or more, another meta-GGA found no magnetic order in half, and typically differed by a factor of two in the rest."}, "notes": ["The remaining notes are on the crystal's structure and ground state.", "Without a U, r²SCAN can turn an insulating oxide or halide with moments into a metal.", "r²SCAN can give a metal moments that are too large, or that the real one lacks, and can choose the wrong order."], "caution": "Some of these results are doubtful; see the notes after them.", "structure": {"cell": {"a": 9.555, "c": 9.088}, "sites": [["Lu", "18f", 0.0435, 0.2567, 0.6452], ["Ru", "3a", 0, 0, 0], ["O", "18f", 0.0326, 0.2217, 0.3992], ["O", "18f", 0.0391, 0.1894, 0.8874]], "relaxed_in": "r²SCAN", "starting_structure": "a guess, made by putting other elements into another crystal's structure, and relaxing or resizing it with learned potentials"}, "values": {"log_moment_slope_with_log_volume": -3.17, "hydrostatic_bulk_modulus_GPa": 162}, "ground_state": {"method": "r²SCAN", "program": "dft", "energy_above_hull_meV_per_atom": 3, "magnetic_order": "ferromagnetic"}, "notes_on_the_results": {"notes": ["With 2% less and more volume (steps of 0.02 in ln V), and the shape and atoms relaxed, in the same magnetic order, the pressure changes by +3.43 and −3.06 GPa, which is a bulk modulus of 162 GPa. Each 1% of volume changes a by 0.33% and c by 0.35%.", "The integral of the spin density's size, which is 0.15 μB per atom, changes by +5.80% when squeezed and by −6.90% when stretched, so d ln m/d ln V is −3.17. The net moment doesn't change.", "Its elastic constants give a hydrostatic bulk modulus of 152 GPa instead, so the modulus and any slopes are rough.", "The remaining notes are on the crystal's structure and ground state.", "The Ru ions lie on a symmetry axis and, by a rough count from the net moment, may have their d level partly filled. Uniform strains that split it led to no clearly lower state, but no run started from a Jahn–Teller distortion that alternates from ion to ion. So r²SCAN could have missed a gap that needs such a distortion, or an order of the orbitals or charges.", "The ground state's Fermi level lies about 0.1 eV below a gap of about 1.1 eV, with 1 hole between them for every 19 atoms.", "The ground state leaves out spin–orbit coupling, which is strong on Ru, and can change or remove the moments, and with them the order and any gap."]}, "run_times": {"this_property": ["r²SCAN relaxation in a fixed cell, 5 runs (19 atoms, 432 k-points, spin-polarised): from 38 s (1 step) to 1.7 min (5 steps) on 16 vCPUs (AMD EPYC), summing to 4.9 min."]}}